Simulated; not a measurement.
{"material": "monolayer h-BN on Ag(111)", "family": "monolayer boron nitride on conductors", "design": {"channel": "h-BN", "contact": "Ag", "face": null}, "system": "monolayer h-BN on Ag(111)", "channel": "h-BN", "contact": "Ag", "contact_structure": "fcc", "contact_face": "(111)", "method": "One unstrained sheet on a slab of the contact, relaxed in r²SCAN+rVV10 by our DFT code, with 0.1 eV of Gaussian smearing, from a structure that the learned potential PET-MAD had chosen and relaxed. The free sheet's HSE06 band edges, with spin–orbit shifts from r²SCAN in VASP, are placed by the electrostatic potential at the sheet's innermost atoms. The values are the cells' weighted mean.", "check_against_measurements": {"summary": "Against published spectra on nine clean conductors (graphite, and faces of Cu, Ni, Pt, Ir, Rh and Ru, such as those of Fernandez et al.), the hole barriers were all too low, by 0.49 eV on average. The change from one contact to another was 0.40 eV off (root mean square), against 0.93 for predicting no change, or 0.39 against 0.52 without Ni. Rh counts at the upper of its two bands, and Ru at an upper band that was read by eye from a figure of Brugger et al. (2008). With the value that they state, the change is 1.14 eV off, against 1.44. A tenth measured contact gave no result. The other properties, the metallic compounds and the layered conductors but graphite weren't compared. These figures are from single relaxations, with no second start close to the contact.", "properties": {"hole barrier": {"bar": "missed, with an error in a change of 1.14 eV if Ru counts at its source's own value, against a bar of 0.40 and 1.44 for predicting no change, though the least resolved change rests on the 0.40 eV that its upper band gives", "least_change_taken_as_resolved": "0.4 eV"}}}, "known_limit": "A grown sheet's large moiré, with its tightly and loosely bound regions, isn't represented. Free h-BN's calculated conduction edge lies at Γ and near the vacuum level, so it is probably a diffuse state outside the sheet, which a contact would move. It was shifted rigidly all the same. The barrier to the sheet's own band at K is about 0.5 eV higher.", "limits": "This is an ideal, clean and static contact to an undoped sheet, unlike a metal that is evaporated straight onto one. The free sheet's edges are moved rigidly, which leaves out the contact's screening of the gap and the mixing of their states. Barriers read from transistors can be far lower. Only pure Fe, Co and Ni have spin, and no charge density wave is looked for, though a contact's free top layer can relax into one. The sheet can shift one thin slab's work function by up to about 0.3 eV.", "definitions": "The electron barrier is the sheet's conduction edge less the Fermi level, and the hole barrier the Fermi level less its valence edge. The spacing is between the two facing planes of atoms. The work of separation parts the two without letting either relax.", "free_sheet": {"structure": "honeycomb", "lattice_A": [2.499, 2.499], "ionisation_energy_eV": 6.576, "electron_affinity_eV": 0.955}, "values": {"electron_barrier_eV": 2.672, "hole_barrier_eV": 2.949, "work_function_of_slab_underside_eV": 4.526, "vacuum_level_change_on_adding_sheet_eV": -0.791, "rigid_work_of_separation_J_per_m2": 0.393, "spacing_between_outer_planes_A": 3.329}, "cells": [{"contact_thickness": "4 planes", "contact_strains": [0.0013, 0.0013], "area_A2": 21.64, "weight": 0.5, "values": {"electron_barrier_eV": 2.672, "hole_barrier_eV": 2.949, "work_function_of_slab_underside_eV": 4.529, "vacuum_level_change_on_adding_sheet_eV": -0.793, "rigid_work_of_separation_J_per_m2": 0.394, "spacing_between_outer_planes_A": 3.321}, "largest_force_eV_per_A": 0.005, "structure_from_learned_potential": {"cell_A": [[4.999, 0.0, 0.0], [-2.499, 4.329, 0.0], [0.0, 0.0, 24.515]], "symbols": ["B", "N", "B", "N", "B", "N", "B", "N", "Ag", "Ag", "Ag", "Ag", "Ag", "Ag", "Ag", "Ag", "Ag", "Ag", "Ag", "Ag"], "positions_A": [[1.67, 2.882, 17.512], [1.671, 4.325, 17.514], [0.421, 5.045, 17.515], [0.42, 6.488, 17.514], [4.169, 2.881, 17.514], [4.17, 4.324, 17.515], [2.92, 5.047, 17.514], [2.919, 6.49, 17.514], [-0.003, 0.0, 14.128], [2.498, 1.446, 14.128], [-0.0, 2.887, 14.128], [1.666, 2.886, 11.756], [1.666, 0.0, 11.756], [-0.833, 1.443, 11.756], [0.833, 1.443, 9.381], [-1.666, 2.886, 9.381], [3.333, 0.0, 9.381], [0.0, 0.0, 7.0], [2.499, 1.443, 7.0], [0.0, 2.886, 7.0]]}, "structure_after_dft": {"cell_A": [[4.999, 0.0, 0.0], [-2.499, 4.329, 0.0], [0.0, 0.0, 24.515]], "symbols": ["B", "N", "B", "N", "B", "N", "B", "N", "Ag", "Ag", "Ag", "Ag", "Ag", "Ag", "Ag", "Ag", "Ag", "Ag", "Ag", "Ag"], "positions_A": [[1.668, 2.881, 17.431], [1.669, 4.324, 17.436], [0.419, 5.045, 17.432], [0.418, 6.488, 17.436], [4.167, 2.882, 17.432], [4.168, 4.324, 17.443], [2.918, 5.046, 17.432], [2.918, 6.49, 17.436], [-0.001, -0.0, 14.114], [2.499, 1.444, 14.114], [-0.0, 2.885, 14.114], [1.666, 2.886, 11.779], [1.666, 0.0, 11.779], [-0.833, 1.443, 11.779], [0.833, 1.443, 9.45], [-1.666, 2.886, 9.45], [3.333, 0.0, 9.45], [0.0, 0.0, 7.112], [2.499, 1.443, 7.112], [0.0, 2.886, 7.112]]}}, {"contact_thickness": "5 planes", "contact_strains": [0.0013, 0.0013], "area_A2": 21.64, "weight": 0.5, "values": {"electron_barrier_eV": 2.673, "hole_barrier_eV": 2.948, "work_function_of_slab_underside_eV": 4.524, "vacuum_level_change_on_adding_sheet_eV": -0.789, "rigid_work_of_separation_J_per_m2": 0.392, "spacing_between_outer_planes_A": 3.337}, "largest_force_eV_per_A": 0.005, "structure_from_learned_potential": {"cell_A": [[4.999, 0.0, 0.0], [-2.499, 4.329, 0.0], [0.0, 0.0, 26.906]], "symbols": ["B", "N", "B", "N", "B", "N", "B", "N", "Ag", "Ag", "Ag", "Ag", "Ag", "Ag", "Ag", "Ag", "Ag", "Ag", "Ag", "Ag", "Ag", "Ag", "Ag"], "positions_A": [[2.918, 0.724, 19.905], [2.917, 2.168, 19.904], [1.668, 2.89, 19.902], [1.668, 4.333, 19.904], [5.417, 0.726, 19.905], [5.416, 2.168, 19.904], [4.166, 2.89, 19.905], [4.167, 4.333, 19.906], [-0.003, 0.002, 16.517], [2.498, 1.448, 16.518], [-0.0, 2.888, 16.518], [1.666, 2.886, 14.142], [1.666, 0.0, 14.142], [-0.833, 1.443, 14.142], [0.833, 1.443, 11.764], [-1.666, 2.886, 11.764], [3.333, 0.0, 11.764], [0.0, 0.0, 9.384], [2.499, 1.443, 9.384], [0.0, 2.886, 9.384], [1.666, 2.886, 7.0], [1.666, 0.0, 7.0], [-0.833, 1.443, 7.0]]}, "structure_after_dft": {"cell_A": [[4.999, 0.0, 0.0], [-2.499, 4.329, 0.0], [0.0, 0.0, 26.906]], "symbols": ["B", "N", "B", "N", "B", "N", "B", "N", "Ag", "Ag", "Ag", "Ag", "Ag", "Ag", "Ag", "Ag", "Ag", "Ag", "Ag", "Ag", "Ag", "Ag", "Ag"], "positions_A": [[2.915, 0.726, 19.818], [2.915, 2.169, 19.823], [1.666, 2.891, 19.817], [1.666, 4.334, 19.822], [5.415, 0.726, 19.818], [5.414, 2.17, 19.822], [4.164, 2.891, 19.818], [4.165, 4.334, 19.829], [-0.002, 0.0, 16.484], [2.499, 1.444, 16.484], [-0.0, 2.885, 16.484], [1.666, 2.886, 14.141], [1.666, 0.0, 14.141], [-0.833, 1.443, 14.141], [0.833, 1.443, 11.804], [-1.666, 2.886, 11.804], [3.333, 0.0, 11.804], [0.0, 0.0, 9.464], [2.499, 1.443, 9.464], [0.0, 2.886, 9.464], [1.666, 2.886, 7.118], [1.666, 0.0, 7.118], [-0.833, 1.443, 7.118]]}}], "notes_on_the_results": {"notes": ["in the first cell, a second start, pressed to 2.2 Å from the contact, found no lower minimum close to it", "in the second cell, a second start, pressed to 2.2 Å from the contact, found no lower minimum close to it"]}, "run_times": ["starting structure from the learned potential PET-MAD, 2 runs (20 to 23 atoms): 24 to 25 s each on 16 vCPUs (AMD EPYC, Intel Xeon).", "r²SCAN+rVV10 relaxation in our DFT code, 4 runs (20 to 23 atoms): 37 to 196 s each on 16 vCPUs (AMD EPYC, Intel Xeon).", "r²SCAN+rVV10 single point in our DFT code, 2 runs (20 to 23 atoms): 29 to 128 s each on 16 vCPUs (AMD EPYC).", "r²SCAN+rVV10 single points on the whole and its two parts in our DFT code, 2 runs (20 to 23 atoms): 19 to 60 s each on 16 vCPUs (AMD EPYC, Intel Xeon)."]}